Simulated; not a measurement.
{"formula": "Rb3SrMn2F9", "space_group": "P-3m1", "property": "band gap", "method": {"name": "HSE06, without phonons or spin–orbit coupling", "program": "dft"}, "notes": ["Excitations within a partly filled d shell can absorb light far below this gap.", "The remaining notes are on the crystal's structure and ground state.", "r²SCAN+U can choose the wrong magnetic order, or give one to a crystal that really has none."], "values": {"band_gap_eV": 5.15, "gap_type": "direct", "valence_top_at": "Γ", "conduction_bottom_at": "Γ", "least_direct_gap_eV": 5.15, "sizes_of_the_largest_moments_within_atomic_spheres_μB": {"Mn": 4.25}}, "structure": {"cell": {"a": 6.187, "c": 7.684}, "sites": [["Rb", "1a", 0, 0, 0], ["Rb", "2d", "1/3", "2/3", 0.3169], ["Sr", "1b", 0, 0, 0.5], ["Mn", "2d", "1/3", "2/3", 0.8453], ["F", "3e", 0.5, 0, 0], ["F", "6i", 0.1752, 0.8248, 0.6849]], "relaxed_in": "r²SCAN+U (U = 1.7 eV on Mn)", "starting_structure": "a calculated one from the Alexandria database"}, "ground_state": {"method": "r²SCAN+U", "program": "dft", "energy_above_hull_meV_per_atom": 32, "band_gap_eV": 4.15, "magnetic_order": "antiferromagnetic"}, "notes_on_the_results": {"notes": ["The valence bands are as high at A, to within 0.01 eV."], "on_the_method": {"known_error": "We have no test on such salts of divalent manganese, and in our tests on ten ionic halides without moments, to which it gave 4 to 6 eV, HSE06 was 1.1 to 2.6 eV narrower than the measured band gap."}}, "run_times": {"this_property": ["HSE06 single point with band energies (15 atoms, 18 k-points, bands at 2 k-points, spin-polarised): 46 s on 16 vCPUs (Intel Xeon)."]}}